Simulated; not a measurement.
{"formula": "RhPt8", "space_group": "I4/mmm", "property": "Bader charges", "method": {"name": "r²SCAN, with Bader's analysis of the density", "program": "our DFT code", "known_error": "In our tests on over 100 crystals, our DFT code's and VASP's mean charges of an element differed by 0.01 e in the median, and by about 0.3 e at most, in perchlorates, where our DFT code's match a calculation with all the electrons."}, "notes": ["A Bader charge is not an oxidation state: in a salt it's usually smaller, and in an alloy it also counts how the atoms share the space.", "Our own script averages the atoms' charges, and gives any maximum of the density on a bond between two like atoms of a non-metal or metalloid to those atoms.", "Electrons between the atoms, as in an electride, count as an atom's unless the density has a maximum there.", "The values leave out spin–orbit coupling.", "The remaining notes are on the crystal's structure and ground state.", "r²SCAN can give a metal moments that are too large, or that the real one lacks, and can choose the wrong order."], "caution": "The crystal's structure or ground state is in some doubt; see the notes after the results.", "structure": {"cell": {"a": 8.348, "c": 3.93}, "sites": [["Rh", "2a", 0, 0, 0], ["Pt", "8h", 0.3352, 0.3352, 0], ["Pt", "8i", 0.3313, 0, 0]], "relaxed_in": "r²SCAN", "starting_structure": "a calculated one from the Alexandria database"}, "values": {"mean_charges_e": {"Rh": 0.34, "Pt": -0.04}, "mean_basin_volumes_Å3": {"Rh": 13.3, "Pt": 15.5}}, "ground_state": {"method": "r²SCAN", "program": "our DFT code", "energy_above_hull_meV_per_atom": 0, "magnetic_order": "ferromagnetic"}, "notes_on_the_results": {"notes": ["The remaining notes are on the crystal's structure and ground state.", "The ground state leaves out spin–orbit coupling, which is strong on Rh, and can change or remove the moments, and with them the order and any gap."]}, "run_times": {"this_property": ["Our DFT code, r²SCAN single point with Bader charges (9 atoms, 648 k-points, spin-polarised): 82 s on 4 vCPUs (AMD EPYC)."]}}